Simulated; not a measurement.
{"formula": "Nb2O5", "space_group": "C2/m", "property": "point defect", "of": {"defect": "Ti on Nb's site"}, "method": {"name": "r²SCAN supercell at one k-point, searched from several starting structures in PBEsol, relaxed in VASP, given its energies by single points in our DFT code, corrected for its size, and set against HSE06's band edges, with VASP's changes of energy in a larger supercell of 140 atoms", "program": "VASP 6.6.1 for the supercells' structures, with our DFT code for their energies, our DFT code for the band edges and the permittivity, and pydefect 0.10.1 for the correction", "known_error": "Twenty-four acceptors' levels were 0.26 eV from measured ones on average, and mostly too deep; formation energies were 0.5 eV off for Schottky and Frenkel pairs, nearly all in halides, and a like calculation of neutral oxygen vacancies was 0.8 eV off; those tests had no larger supercell, with which 21 acceptors' error fell from 0.22 to 0.16 eV. All those tests but the oxygen vacancies' had VASP's energies for the supercells, and not our DFT code's. The cells weren't relaxed again in our DFT code, which would usually change the energies only slightly. A capture's relaxation and emission peak are more sensitive to that."}, "notes": ["Charges from +3 to −1 were calculated, in a supercell of 63 atoms whose images lie 9.5 Å apart. There, at one mean-value k-point, away from Γ, VASP relaxed 38 defect structures with PBEsol, and then, with r²SCAN, the best at each charge that the defect held. A relaxation stops, often at its first step in the second functional, once it is predicted to gain under 4 meV more in the first or 8 meV in the second, and that gain is counted. One that runs out of steps may have up to 50 meV left. The size correction (after Kumagai and Oba) uses a static permittivity of 12 to 27 by axis.", "Where Ti has a partly filled d or f shell, its levels are less sure, since r²SCAN misplaces such a shell.", "This Ti has no valence electron left to give once the defect's charge is −1, so at +1 the further holes are on the host's atoms, some of which may have formed a new bond. Only the nearest neighbours are listed, so longer bonds may be left out. In such a compound of Nb, HSE06's gap may be too wide as well as too narrow, and the levels' depths err with it. The edges' error also passes into the formation energies of charged states, and of those with a shallow or localised carrier.", "The remaining notes are on the crystal's structure and ground state.", "The gap in r²SCAN is typically 20 to 30% too narrow, by our tests."], "caution": "Some of these results are doubtful; see the notes after them.", "values": {"host_band_gap_eV": 3.72, "stable_charges": [2, 1, -1], "further_charges_may_be_stable": true, "transition_levels": [{"charges": "+2/+1", "above_valence_band_eV": 1.04, "below_conduction_band_eV": 2.69}, {"charges": "+1/-1", "above_valence_band_eV": 1.12, "below_conduction_band_eV": 2.6}], "formation_energy_with_fermi_level_at_valence_band_top_eV": {"+2": -0.38, "+1": 0.66, "0": 1.93, "-1": 2.9}, "formation_energy_with_fermi_level_in_mid_gap_eV": 1.04, "growth_for_these_energies": {"favours_the_defect": "most", "chemical_potentials_from_elements_at_0_K_eV": {"Ti": -7.78, "Nb": -7.33}, "in_equilibrium_with": ["O₂ gas at 1000 K and 1 bar", "solid TiO₂ from the Materials Project"]}, "unpaired_electrons": {"+2": 1, "+1": 0, "-1": 0}, "capture_of_a_carrier": {"charge_before": 0, "captures": "electron", "zero_phonon_line_eV": 2.75, "relaxation_energy_eV": 1.36, "mean_phonon_energy_meV": 62, "huang_rhys_factor": 22.0, "classical_barrier_to_nonradiative_capture_eV": 0.35, "emission_peak_if_radiative_eV": 1.39, "emission_width_at_300_K_eV": 0.75}}, "structure": {"cell": {"a": 12.895, "b": 3.824, "c": 3.983, "beta": 90.7}, "sites": [["Nb", "4i", 0.1463, 0, 0.0664], ["O", "2a", 0, 0, 0], ["O", "4i", 0.1487, 0, 0.512], ["O", "4i", 0.3152, 0, 0.996]], "relaxed_in": "r²SCAN", "starting_structure": "a calculated one from the Materials Project"}, "ground_state": {"method": "r²SCAN", "program": "our DFT code", "energy_above_hull_meV_per_atom": 8, "magnetic_order": "none"}, "notes_on_the_results": {"notes": ["Aligned by the mean electrostatic potential, HSE06's valence-band top lies 0.70 eV below r²SCAN's, and its conduction-band bottom 0.34 eV above r²SCAN's, whose gap is 2.69 eV with the supercell's settings. Unless it is said below, a deep level stays put while those edges move, so its depth changes by that edge's shift.", "The formation energies and levels are from single points in our DFT code with r²SCAN, at the same k-point, on the structures that VASP relaxed: the perfect cell's and the defect's at charges of +3, +2, +1, 0 and −1. The elements' energies are our DFT code's too, as the chemical potentials are. The structures, the spins, the orbitals that decide which states count, the changes in the larger supercell and the relaxation that follows a capture are VASP's. So are r²SCAN's own gap and band edges above.", "With r²SCAN, VASP also relaxed the states that are stable or nearly so in a larger supercell, of 140 atoms whose images lie 12.9 Å apart, and corrected them likewise. That changed their energies by +0.34 eV at +2, +0.22 eV at +1, +0.02 eV at 0 and +0.04 eV at −1. The results include those changes, while the structures, the relaxation that follows a capture and the energy of any state that wasn't run there are the first cell's. Counting from the valence-band top, the first cell alone gave (+2/+1) at 1.15 eV; (+1/−1) at 1.21 eV. A still larger cell might move (+2/+1) by up to as much again, either way.", "Not every state passed its checks in the larger supercell: at a charge of +3, not every run there finished and came to rest. So that cell gives no settled energy at a charge of +3. Any figure for that charge is only rough, and takes its change from the nearest states that passed, as +0.34 eV at +3.", "The level (+1/−1) takes more than one electron at once (negative U), and there the charge 0 lies 0.15 eV higher.", "At a charge of −1, it has 4 O at 1.72 to 1.99 Å, where Nb had 4 O at 1.77 to 1.99 Å. At a charge of +1, it has 6 O at 1.85 to 1.99 Å, where Nb had 4 O at 1.77 to 1.99 Å, and lies 0.4 Å off the site, and one O atom has moved 1.3 Å off its site. At a charge of +2, with one unpaired electron and 91% of the atoms' spin on two O, it has 6 O at 1.78 to 2.08 Å, where Nb had 4 O at 1.77 to 1.99 Å, and lies 0.5 Å off the site, and one O atom has moved 1.4 Å off its site.", "At a charge of +3 it or the atoms near it can rearrange, but the best such structure that was found seems to miss being stable by 0.31 eV (which isn't settled) where it comes nearest: it has 6 O at 1.78 to 2.06 Å, where Nb had 4 O at 1.77 to 1.99 Å, and lies 0.3 Å off the site, and one O atom has moved 1.2 Å off its site.", "At a charge of 0 the defect can capture an electron from the conduction-band bottom, which frees 2.75 eV. The atoms then move, by 2.4 amu^½ Å in mass-weighted distance, and give 1.36 eV to phonons, so the emission peaks at 1.39 eV. Of that relaxation, 0.34 eV is the correction for the cell's size, mostly for the ions' polarisation beyond it. The motion and its forces are only those within the cell. By the forces that set off that motion, the phonons' mean energy is 62 meV, and so the Huang–Rhys factor is 22. That makes the band 0.68 eV wide at half its height in the cold, and 0.75 eV at 300 K. The two states' parabolas cross 0.35 eV up, which is the classical barrier to capture without light. Any error in HSE06's gap passes into these energies. This capture is at the level (0/−1), 0.97 eV above the valence-band top and 2.75 eV below the conduction-band bottom. That isn't among the levels above, since the state at a charge of 0 seems to miss being stable by 0.15 eV (which isn't settled) where it comes nearest. In that state, with one unpaired electron and 66% of the atoms' spin on one O, it has 6 O at 1.82 to 2.10 Å, where Nb had 5 O at 1.77 to 2.20 Å. Stiff modes rule the phonons' mean energy, so the Huang–Rhys factor is a lower bound. In our tests in GaN, this method's emission peaks were 0.15 to 0.9 eV too low.", "This method gives each carrier all of its band edge's move from r²SCAN to HSE06, or none of it, though a carrier may really take a part. Carriers that several atoms near the defect share, or that spread widely only in the larger supercell, are given none, which may leave the calculated state too low at a charge of +3 and +2. So the energy at a charge of +3 turns on that, and isn't settled.", "These numbers aren't settled, and are only for information. With the Fermi level at the valence-band top, the formation energy came out at −0.07 eV at a charge of +3.", "O₂ is taken as no richer than at 1000 K and 1 bar, and all else is at 0 K. With the Fermi level less than 0.19 eV above the valence-band top, or less than 0.82 eV below the conduction-band bottom, its energy is below zero, so it would form until it had pushed the Fermi level back.", "The remaining notes are on the crystal's structure and ground state.", "The crystal lies 8 meV per atom above another structure of this formula, a measured one (COD 1528678) in space group C2/c."]}, "run_times": {"this_property": ["Our DFT code, r²SCAN single point, 7 runs: from 2 s (7 atoms, 100 k-points) to 41 s (63 atoms, 1 k-point, spin-polarised, charged cell) on 4 vCPUs, summing to 3.2 min.", "Our DFT code, HSE06 single point with band energies (7 atoms, 100 k-points, bands at 3 k-points): 19 s on 16 vCPUs (AMD EPYC).", "Our DFT code, r²SCAN single point with band energies (7 atoms, 192 k-points, bands at 4 k-points): 5 s on 4 vCPUs (Intel Xeon Platinum 8488C).", "Our DFT code, r²SCAN DFPT Γ-point phonons, permittivity and Born charges with their ground state (7 atoms, 100 k-points, further k-points of its own for the field's response): 43 s on 4 vCPUs (Intel Xeon 6975P-C).", "pydefect, finite-size charge corrections, 44 runs: 2 s each on 4 vCPUs (AMD EPYC), summing to 88 s.", "Its runs, timed or not, include those on the perfect crystal, and any on an element, but not those behind its hull of competing phases."]}}